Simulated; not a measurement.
{"formula": "Sr3Ag4Si4", "space_group": "Immm", "property": "electric field gradients and quadrupole couplings", "method": {"name": "r²SCAN", "program": "dft", "known_error": "In our tests on 74 crystals, 83 quadrupole couplings of various elements lay typically 10% from the measured ones, and within 25% four times in five, though small ones can be far off."}, "notes": ["The gradients are for atoms at rest. Vzz is the tensor's principal value of largest size. A coupling is the size of eQVzz/h, for the isotope's tabulated quadrupole moment Q (Stone, IAEA, INDC(NDS)-0833, 2021). A site's number counts its element's sites in the structure's order."], "caution": "Some of these results are doubtful; see the notes after them.", "values": {"sites": {"Sr1": {"Vzz_1e21_V_per_m2": -2.08, "asymmetry": 0.96, "Vzz_axis": "along b", "isotope": "87Sr", "quadrupole_coupling_size_MHz": 15.3, "highest_NQR_line_MHz": 2.35}, "Sr2": {"Vzz_1e21_V_per_m2": -1.15, "asymmetry": 0.07, "Vzz_axis": "along b", "isotope": "87Sr", "quadrupole_coupling_size_MHz": 8.5, "highest_NQR_line_MHz": 1.42}, "Ag1": {"Vzz_1e21_V_per_m2": 1.01, "asymmetry": 0.13}, "Ag2": {"Vzz_1e21_V_per_m2": 16.8, "asymmetry": 0.01}, "Si1": {"Vzz_1e21_V_per_m2": 0.75, "asymmetry": 0.18}, "Si2": {"Vzz_1e21_V_per_m2": null}}}, "structure": {"cell": {"a": 4.422, "b": 4.456, "c": 25.45}, "sites": [["Sr", "2a", 0, 0, 0], ["Sr", "4j", 0.5, 0, 0.1489], ["Ag", "4i", 0, 0, 0.2499], ["Ag", "4j", 0.5, 0, 0.4037], ["Si", "4i", 0, 0, 0.4541], ["Si", "4j", 0.5, 0, 0.3041]], "relaxed_in": "r²SCAN", "starting_structure": "a calculated one from the Alexandria database"}, "ground_state": {"method": "r²SCAN", "program": "dft", "energy_above_hull_meV_per_atom": 82, "magnetic_order": "none"}, "notes_on_the_results": {"notes": ["In 10²¹ V/m², Vzz comes out as +0.33 (asymmetry 0.56) at Si2. That isn't given as a value, since it changes much with the k-points.", "At Sr2, a coarser mesh of k-points changes the gradient by 10%.", "At Ag1, Ag2 and Si1, a coarser mesh of k-points may change the gradient by up to a quarter, or by 0.04 × 10²¹ V/m² where it is small.", "Where the asymmetry is near 1, Vzz's sign and axis say little."]}, "run_times": {"this_property": ["r²SCAN single point with electric field gradients, 2 runs (11 atoms): 11 s (432 k-points) and 16 s (768 k-points) on 16 vCPUs (AMD EPYC)."]}}